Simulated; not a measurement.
{"formula": "Sr2Pt4SnSb3", "space_group": "P-4m2", "property": "relaxed structure and formation energy", "method": {"name": "r²SCAN", "program": "our DFT code", "known_error": "On compounds other than oxides and halides in our tests, it missed measured formation enthalpies by 0.06 eV per atom and volumes by 1.6% on average. Its competing phases and elements may have used any of our builds. Put on one zero, their energies agreed within 0.13 meV per atom in nine of ten, but about one magnetic run in fifty ended in another state."}, "notes": ["A learned potential took the relaxation's first steps, and DFT finished it. No distortion of lower symmetry was looked for, except any that an order of spins or orbitals brings, so the crystal may be unstable against one.", "The values with spin–orbit coupling rest on a further run, with no atom moved. All the others leave it out. In our tests on six compounds, our DFT code and VASP differed by 0.01 eV per atom on average in the coupling's effect on the formation energy.", "The hull is built from a list of measured and predicted phases of these elements, in the same method. Most of those were relaxed by a learned potential and then loosely by DFT, which in a few left the potential's cell as it was.", "In our tests the cohesive energies of 22 transition metals missed by 0.4 eV per atom on average, and a compound carries its elements' errors in proportion.", "The states at the Fermi level are averaged over about 0.1 eV.", "A label such as Pt1 counts that element's sites, in the structure's order.", "The formation energy is relative to fcc Sr (ferromagnetic in r²SCAN, unlike the real metal; the moments lower that metal by about 8 meV per Sr atom), fcc Pt, grey Sn and rhombohedral Sb.", "Our list of phases has no other structure of this formula, so none was compared.", "r²SCAN puts grey tin, the reference for Sn, about 0.1 eV per atom too far below white tin, the metal (against the real difference in Mehl et al., arXiv:2010.07168). So a metal's formation energy can be about 0.1 eV too high for each Sn atom, as our fit to measured intermetallics also finds, with a wide scatter. That changes its energy above the hull only where elemental Sn is a competing phase."], "values": {"formation_energy_eV_per_atom": -0.856, "energy_above_hull_meV_per_atom": 17, "cohesive_energy_eV_per_atom": 4.58, "band_gap_eV": 0.0, "states_at_fermi_level_per_eV_per_atom": 0.46, "unenhanced_sommerfeld_coefficient_mJ_per_K2_per_mol_of_atoms": 1.09, "density_g_per_cm3": 10.29, "volume_Å3_per_atom": 23.24, "magnetic_order": "none", "formation_energy_with_spin_orbit_eV_per_atom": -0.825, "band_gap_with_spin_orbit_eV": 0.0, "states_at_fermi_level_with_spin_orbit_per_eV_per_atom": 0.45, "dimensions_of_bonding": 3, "is_polar": false, "nearest_neighbours_Å": {"Pt–Sb": 2.64, "Pt–Sn": 2.69, "Sr–Pt": 3.47}, "neighbours": {"Sr": "8 Pt (4 at 3.47 and 4 at 3.59 Å), 6 Sb (4 at 3.52 and 2 at 3.61 Å) and 2 Sn at 3.61 Å [1 more Sb at 3.91 Å]", "Pt1 and Pt2": "4 Sb at 2.69 Å, 4 Pt at 3.30 Å and 4 Sr at 3.47 Å", "Pt3": "3 Sb (1 at 2.64 and 2 at 2.69 Å), 2 Sn at 2.69 Å and 4 Sr at 3.59 Å", "Sn": "4 Pt at 2.69 Å, 4 Sb at 3.30 Å and 4 Sr at 3.61 Å [distorted cuboctahedron]", "Sb1": "4 Pt at 2.69 Å, 4 Sn at 3.30 Å and 4 Sr at 3.61 Å [distorted cuboctahedron]", "Sb2": "5 Pt (1 at 2.64 and 4 at 2.69 Å) and 4 Sr at 3.52 Å [1 more Sr at 3.91 Å]"}, "lowest_mixture_of_other_formulas": [{"formula": "SrPtSb", "space_group": "I4_1md", "share_of_atoms": 0.485, "formation_energy_eV_per_atom": -1.09, "structure_is_from": "Alexandria"}, {"formula": "SrPt4Sb6", "space_group": "C2/c", "share_of_atoms": 0.254, "formation_energy_eV_per_atom": -0.691, "structure_is_by_analogy": true}, {"formula": "PtSn", "space_group": "P6_3/mmc", "share_of_atoms": 0.2, "formation_energy_eV_per_atom": -0.607, "structure_is_from": "the Materials Project"}, {"formula": "SrPt3", "space_group": "R-3m", "share_of_atoms": 0.061, "formation_energy_eV_per_atom": -0.782, "structure_is_from": "OQMD"}], "energy_above_that_mixture_meV_per_atom": 17}, "structure": {"cell": {"a": 4.673, "c": 10.641}, "sites": [["Sr", "2g", 0, 0.5, 0.2413], ["Pt", "1a", 0, 0, 0], ["Pt", "1b", 0.5, 0.5, 0], ["Pt", "2g", 0, 0.5, 0.6261], ["Sn", "1c", 0.5, 0.5, 0.5], ["Sb", "1d", 0, 0, 0.5], ["Sb", "2g", 0, 0.5, 0.8741]], "relaxed_in": "r²SCAN", "before_relaxation": {"source": "a calculated one from the Alexandria database", "space_group": "P-4m2", "cell": {"a": 4.703, "c": 10.739}, "sites": [["Sr", "2g", 0, 0.5, 0.24], ["Pt", "1a", 0, 0, 0], ["Pt", "1b", 0.5, 0.5, 0], ["Pt", "2g", 0, 0.5, 0.6279], ["Sn", "1c", 0.5, 0.5, 0.5], ["Sb", "1d", 0, 0, 0.5], ["Sb", "2g", 0, 0.5, 0.8741]]}}, "notes_on_the_results": {"notes": ["No lower state came from starting with parallel or opposed spins."]}, "run_times": {"relaxation_and_ground_state": ["The learned potential PET-MAD, first guess at the structure, which DFT may not use (10 atoms): 13 s on 4 vCPUs (AMD EPYC).", "Our DFT code, r²SCAN single point, 7 runs (10 atoms): from 9 s (144 k-points, light settings) to 23 s (75 k-points, spin-polarised) on 4 vCPUs (AMD EPYC), summing to 2.1 min.", "Our DFT code, r²SCAN single point, 3 runs (20 atoms, 72 k-points, spin-polarised, light settings): 18 to 24 s each on 16 vCPUs (AMD EPYC), summing to 65 s.", "Our DFT code, r²SCAN relaxation, 2 runs (10 atoms): 15 s (192 k-points, 5 steps) and 18 s (384 k-points, 4 steps) on 16 vCPUs (AMD EPYC).", "Our DFT code, r²SCAN single point with band energies (10 atoms, 196 k-points, bands at 121 k-points): 18 s on 16 vCPUs (AMD EPYC).", "Our DFT code, r²SCAN single point with density of states (10 atoms, 72 k-points, 576-point k-mesh for the density of states): 25 s on 4 vCPUs (AMD EPYC).", "Our DFT code, r²SCAN+SOC single point with density of states (10 atoms, 72 k-points, 576-point k-mesh for the density of states): 31 s on 16 vCPUs (AMD EPYC).", "Together these used 50 vCPU-minutes."]}}